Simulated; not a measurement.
{"formula": "Sr4SCl6", "space_group": "P4_2/nmc", "property": "orbital make-up of the electronic states", "method": {"name": "r²SCAN+rVV10, with Löwdin's projections of the states", "program": "our DFT code", "known_error": "In our tests on 61 crystals, our DFT code and VASP agreed within 0.05 eV on a centre and 1 point on a share nine times in ten, but another choice of orbitals often changes a share by 10 to 60% of itself, and typically moves a centre by 0.1 eV, or by 0.3 for an early metal's d and 0.7 for a metal's p."}, "notes": ["Our DFT code projects the states on free atoms' orbitals, made orthogonal by Löwdin's method, and our own script averages over energy, so counts and shares are approximate.", "A shell's centre is the mean energy of the middle 80% of its filled states, over all its element's atoms, and its marks are the means around their 10% and 90% points. Its count includes its share of the bonds, so a formally empty shell has one too.", "Energies are from the valence-band top, and states are counted down to −17 eV. A shell may have gaps between its marks, so its centre is a mean and needn't be a level. Weight in a distant band can pull a mark far out, and the centre too.", "The shares of the highest filled and the lowest empty state are means over any states that are degenerate with them. Those within 0.3 eV can differ, since a flatter band nearby can outweigh that state.", "The empty d shell of Sr is projected on for the shares, and not for the counts.", "The d shell of Sr is wide enough to take in part of the neighbours' states, so its weight in the filled states can be too high.", "The remaining notes are on the crystal's structure and ground state.", "The gap of a halide in r²SCAN+rVV10 is typically 25 to 35% too narrow, by our tests."], "caution": "Some of these results are doubtful; see the notes after them.", "structure": {"origin_choice": 2, "cell": {"a": 9.701, "c": 6.954}, "sites": [["Sr", "8g", 0.25, 0.0068, 0.0543], ["S", "2a", 0.75, 0.25, 0.75], ["Cl", "4d", 0.25, 0.25, 0.3091], ["Cl", "8f", 0.5368, 0.4632, 0.25]], "relaxed_in": "r²SCAN+rVV10", "starting_structure": "a calculated one from the Alexandria database"}, "values": {"filled_shells": {"S 3p": {"electrons_per_atom": 5.5, "centre_eV": -0.07, "lower_mark_eV": -0.5, "upper_mark_eV": 0.0}, "Cl 3p": {"electrons_per_atom": 5.8, "centre_eV": -2.32, "lower_mark_eV": -3.2, "upper_mark_eV": -1.5}}, "shares_within_0.3_eV_of_the_valence_band_top_percent": {"S 3p": 78, "Sr 4d": 12, "Cl 3p": 6, "the rest": 4}, "shares_within_0.3_eV_of_the_conduction_band_bottom_percent": {"Sr 4d": 10, "Cl 3p": 2, "the rest": 88}, "shares_of_the_highest_filled_state_percent": {"S 3p": 82, "Sr 4d": 11, "Cl 3p": 4, "the rest": 3}, "shares_of_the_lowest_empty_state_percent": {"Sr 4d": 7, "the rest": 93}}, "ground_state": {"method": "r²SCAN+rVV10", "program": "our DFT code", "energy_above_hull_meV_per_atom": 51, "magnetic_order": "none"}, "notes_on_the_results": {"notes": ["The rest of the states lies in shells that aren't named, such as most elements' outer s, or in no orbital, as between the atoms. At the conduction-band bottom it is so large that the named shells are a poor description. Most metals' empty p shells aren't projected on, so their neighbours' counts and shares take in part of that weight."]}, "run_times": {"this_property": ["Our DFT code, r²SCAN+rVV10 single point with density of states, 2 runs (22 atoms, 36 k-points, 288-point k-mesh for the density of states): 32 to 41 s each on 16 vCPUs (Intel Xeon).", "Of these, the runs added for the analysis of the shells (methods run: r²SCAN+rVV10) used 8.5 vCPU-minutes.", "Of these, the runs added for the analysis of the band edges (methods run: r²SCAN+rVV10) used 11 vCPU-minutes.", "A calculation may also rest on runs that weren't added for it."]}}